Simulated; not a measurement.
{"formula": "CaFeCmHfO6", "space_group": "F-43m", "property": "band gap", "method": {"name": "HSE06, without phonons or spin–orbit coupling, but for the values that name the coupling", "program": "dft", "known_error": "We have no test on such magnets, and in our tests on four magnetic dioxides of actinides HSE06 missed the measured gap by 0.3 eV on average."}, "notes": ["Whether the gap is direct is judged in the zone of the magnetic cell, which is twice as large as the crystal's primitive cell and folds its bands.", "Excitations within a partly filled d shell can absorb light far below this gap.", "That is with the moments along c, and is only an estimate, since a magnet's band edges may be other states in the two methods.", "The remaining notes are on the crystal's structure and ground state.", "Nearly all the compounds of Cm from which the hull is built are copies of like elements' compounds, so a missing competing phase is likelier than usual.", "r²SCAN+U can choose the wrong magnetic order, or give one to a crystal that really has none."], "structure": {"cell": {"a": 7.965}, "sites": [["Ca", "4a", 0, 0, 0], ["Fe", "4c", 0.25, 0.25, 0.25], ["Cm", "4b", 0.5, 0.5, 0.5], ["Hf", "4d", 0.75, 0.75, 0.75], ["O", "24g", 0.004, 0.25, 0.25]], "relaxed_in": "r²SCAN+U (U = 2.5 eV on Fe)", "starting_structure": "a guess, made by putting other elements into another crystal's structure, with its cell estimated from like compounds, by learned potentials and a fit to DFT's volumes"}, "values": {"band_gap_eV": 3.72, "gap_type": "indirect, but nearly direct", "least_direct_gap_eV": 3.73, "band_gap_with_spin_orbit_eV": 3.46, "sizes_of_the_largest_moments_within_atomic_spheres_μB": {"Cm": 6.79, "Fe": 4.02}}, "ground_state": {"method": "r²SCAN+U", "program": "dft", "energy_above_hull_meV_per_atom": 231, "band_gap_eV": 2.41, "band_gap_with_spin_orbit_eV": 2.15, "magnetic_order": "antiferromagnetic"}, "notes_on_the_results": {"notes": ["The gap with spin–orbit coupling is HSE06's, less the 0.26 eV that the coupling takes from the gap in r²SCAN+U on this structure."]}, "run_times": {"this_property": ["HSE06 single point with band energies (20 atoms, 32 k-points, bands at 2 k-points, spin-polarised): 3.9 min on 16 vCPUs (Intel Xeon)."]}}